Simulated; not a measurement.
{"subject": "Segregation of P in place of Si to the (113) twin boundary of TiSi2 (C54)", "series": ["Guests in place of Si at the (113) twin boundary of TiSi2 (C54), in which the guest changes", "P in place of Si at the grain boundaries of TiSi2 (C54), in which the boundary changes"], "method": "Plane-wave PAW r²SCAN, at a cutoff of 360 eV, with no spin–orbit coupling, zero-point energy or entropy. The periodic cell has 144 sites and one guest for every 0.72 nm² of the boundary, 8.3 Å from its images. Its size is fixed, and its second boundary, whose atoms are held, is 14.3 Å away. The learned potential PET-MAD proposed forms at the boundary from 69 starts. r²SCAN relaxed 9 of those forms, mostly the likeliest to be lowest. The perfect crystal, in a cell of 96 sites, was searched likewise. Throughout, the perfect crystal included, the guest replaces one Si atom. It may prefer another sort of site, which isn't compared here. A guest beside a vacancy wasn't tried, and a large one may lie lower there. Relaxations ran to 0.015 eV/Å, looser than the program's default, on 5 k-points with a Gaussian smearing of 0.25 eV. Each energy is a single point on 28 k-points, at a smearing of 0.15 eV, with a search for lower electronic states, extrapolated to no smearing. In those the program solves a few k-points and interpolates to the rest, which isn't its default, and the search's trials take a coarser mesh. The other cells' meshes are about as dense. The other methods are such single points on r²SCAN's lowest structures, scaled to their own volume of TiSi2: PBEsol (330 eV, lengths × 0.996) and RPBE (330 eV, lengths × 1.0114). Neighbours are an element's atoms up to 1.25 times as far as its nearest. A segregation energy is a form's energy less that of the guest's lowest form in the perfect crystal, so a negative one means that the boundary binds it. Whether the guest would dissolve or precipitate isn't tested.", "known_errors": "In our tests on 6 cases in conducting compounds, twice the area moved the lowest segregation energy by 0.03 eV on average (3% of the mean size, and at most 0.05 eV), and the change in the work of separation by 0.02 eV on average (2% of the mean size, and at most 0.03 eV). Harder searches on other potentials found a form over 0.05 eV lower, in the bulk or at the boundary, in 1 of 20 random cases, and on the faces in 1 of 20. The wider cells were of NiAl, RuAl and TiN, the searches were in those, ZrN and TaN, and neither had a silicide or an antisite.", "lab_check": "Too few measurements could be compared to pass or fail our segregation energies in conducting compounds. Against the only one, a loosely measured free energy in NiAl, r²SCAN bound the guest too strongly, by 438% of the measured size.", "clean_boundary": {"method": "r²SCAN", "crystal": "C54", "disorientation_deg": 68.98, "energy_J_m2": 1.369, "excess_volume_A": 0.21, "work_of_separation_J_m2": 2.84, "roomiest_hole_radius_A": 2.13, "roomiest_hole_radius_in_the_bulk_A": 1.74, "repeat_in_coincidence_cells": 1, "found_by": "A search of 7,218 trials on interatomic potentials, ranked by the learned PET-MAD, varied the grains' slide, the boundary's number of atoms and its repeat, at the crystal's composition. r²SCAN relaxed the lowest candidates, and this is the lowest of those that ended soundly, or the simplest that ties with it. Another form lies within 3% of its energy."}, "in_the_perfect_crystal": [{"form": "in place of Si", "r²SCAN": {"site_without_the_guest": {"neighbours": "5 Si at a mean 2.66 Å and 5 Ti at a mean 2.67 Å", "Voronoi_volume_A3": 13.9}, "guest_to_neighbours_A": {"Ti": [2.5, 2.5, 2.69, 2.69, 2.76], "Si": [2.53, 2.54, 2.66, 2.88, 2.88]}, "guest_Voronoi_volume_A3": 13.9, "largest_move_of_the_host_A": 0.07, "guest_Bader_charge_e": -1.16}}], "at_the_boundary": [{"form": "in place of Si, 0.8 Å from the plane (the tightest site)", "such_places_per_nm2": 2.79, "r²SCAN": {"site_without_the_guest": {"neighbours": "5 Si at a mean 2.67 Å and 5 Ti at a mean 2.57 Å", "Voronoi_volume_A3": 13.5}, "guest_to_neighbours_A": {"Ti": [2.42, 2.52, 2.57, 2.57, 2.57], "Si": [2.43, 2.52, 2.61, 2.99]}, "guest_Voronoi_volume_A3": 13.4, "largest_move_of_the_host_A": 0.1, "guest_Bader_charge_e": -1.48, "segregation_energy_eV": -0.2}}, {"form": "in place of Si, 2.1 Å from the plane", "such_places_per_nm2": 2.79, "r²SCAN": {"site_without_the_guest": {"neighbours": "5 Ti at a mean 2.66 Å and 6 Si at a mean 2.82 Å", "Voronoi_volume_A3": 14.6}, "guest_to_neighbours_A": {"Ti": [2.45, 2.48, 2.62, 2.73, 2.74], "Si": [2.5, 2.52, 2.84, 2.87]}, "guest_Voronoi_volume_A3": 14.4, "largest_move_of_the_host_A": 0.12, "guest_Bader_charge_e": -1.18, "segregation_energy_eV": -0.1}}, {"form": "in place of Si, 2.8 Å from the plane", "such_places_per_nm2": 2.79, "r²SCAN": {"site_without_the_guest": {"neighbours": "5 Si at a mean 2.67 Å and 5 Ti at a mean 2.67 Å", "Voronoi_volume_A3": 14.1}, "guest_to_neighbours_A": {"Si": [2.42, 2.56, 2.74, 2.88, 2.99], "Ti": [2.47, 2.49, 2.66, 2.7, 2.74]}, "guest_Voronoi_volume_A3": 14.0, "largest_move_of_the_host_A": 0.11, "guest_Bader_charge_e": -1.28, "segregation_energy_eV": -0.06}}, {"form": "in place of Si, 1.6 Å from the plane", "such_places_per_nm2": 2.79, "r²SCAN": {"site_without_the_guest": {"neighbours": "5 Si at a mean 2.54 Å and 4 Ti at a mean 2.68 Å", "Voronoi_volume_A3": 13.6}, "guest_to_neighbours_A": {"Si": [2.23, 2.43, 2.52], "Ti": [2.42, 2.53, 2.69, 2.94]}, "guest_Voronoi_volume_A3": 13.6, "largest_move_of_the_host_A": 0.14, "guest_Bader_charge_e": -1.41, "segregation_energy_eV": -0.02}}, {"form": "in place of Si, 2.7 Å from the plane", "such_places_per_nm2": 2.79, "r²SCAN": {"site_without_the_guest": {"neighbours": "5 Si at a mean 2.64 Å and 5 Ti at a mean 2.69 Å", "Voronoi_volume_A3": 14.1}, "guest_to_neighbours_A": {"Si": [2.4, 2.56, 2.57, 2.94, 2.99], "Ti": [2.53, 2.57, 2.6, 2.72, 2.78]}, "guest_Voronoi_volume_A3": 14.0, "largest_move_of_the_host_A": 0.12, "guest_Bader_charge_e": -1.22, "segregation_energy_eV": -0.02}}, {"form": "in place of Si, 0.5 Å from the plane", "such_places_per_nm2": 2.79, "r²SCAN": {"site_without_the_guest": {"neighbours": "4 Ti at a mean 2.56 Å and 6 Si at a mean 2.77 Å", "Voronoi_volume_A3": 14.4}, "guest_to_neighbours_A": {"Ti": [2.39, 2.41, 2.53, 2.59], "Si": [2.48, 2.51, 2.78, 2.82]}, "guest_Voronoi_volume_A3": 14.3, "largest_move_of_the_host_A": 0.09, "guest_Bader_charge_e": -1.21, "segregation_energy_eV": 0.01}}, {"form": "in place of Si, 1.0 Å from the plane (the roomiest site)", "such_places_per_nm2": 2.79, "r²SCAN": {"site_without_the_guest": {"neighbours": "7 Si at a mean 2.86 Å and 5 Ti at a mean 2.83 Å", "Voronoi_volume_A3": 15.9}, "guest_to_neighbours_A": {"Si": [2.39, 2.66, 2.73, 2.97], "Ti": [2.51, 2.6, 2.66, 2.86]}, "guest_Voronoi_volume_A3": 16.0, "largest_move_of_the_host_A": 0.09, "guest_Bader_charge_e": -1.12, "segregation_energy_eV": 0.05}}], "lowest_form": {"segregation_energy_eV": {"r²SCAN": -0.2, "PBEsol": -0.2, "RPBE": -0.19}, "agreement": "The methods agree on the sign. In r²SCAN, PBEsol and RPBE the boundary binds the guest. They span 0.01 eV, or 5% of the largest."}, "cohesion": {"method": "The cell is parted at a weak cut, though not the weakest, by 13 Å of vacuum, with a dipole correction, and relaxed. The change in the work of separation is the guest's energy on the faces less that in its lowest form at the boundary (Rice and Wang's measure), so a positive one strengthens it and a negative one embrittles it. This is ideal brittle parting, with no plasticity, and it matters only as far as the guest gathers there. r²SCAN relaxed 3 of the potential's forms on the faces.", "lab_check": "Too few measurements could be compared to pass or fail our changes to cohesion in conducting compounds. r²SCAN had the right sign for 0 of 2 guests that mechanical tests find to strengthen NiAl's boundaries, or for 2 of 2 with the guest left where the cut finds it. No other compound was checked.", "doubts": ["Some of these results are doubtful; see the notes after them."], "with_the_guest_in_its_lowest_form_on_or_just_under_either_face": {"form": "in place of Si, in the outermost plane of a face that ends in Si", "r²SCAN": {"site_without_the_guest": {"neighbours": "1 Si at a mean 2.28 Å and 4 Ti at a mean 2.76 Å"}, "guest_to_neighbours_A": {"Si": [2.22], "Ti": [2.46, 2.59, 2.78, 2.88]}, "largest_move_of_the_host_A": 0.11, "guest_Bader_charge_e": -1.51, "change_in_work_function_eV": -0.15, "segregation_energy_eV": -0.87}, "change_in_work_of_separation_eV_per_guest": {"r²SCAN": -0.67, "PBEsol": -0.54, "RPBE": -0.64}, "at_this_coverage": {"r²SCAN": {"J_m2": -0.15, "percent_of_the_clean_work": -5.3}}, "agreement": "The methods agree on the sign. In r²SCAN, PBEsol and RPBE it lowers the work of this parting, which may not be the easiest. They span 0.13 eV, or 19% of the largest."}, "with_the_guest_left_where_that_cut_finds_it": {"form": "in place of Si, 0.2 Å beneath the outermost plane of a face that ends in Si", "r²SCAN": {"site_without_the_guest": {"neighbours": "3 Si at a mean 2.60 Å and 3 Ti at a mean 2.61 Å"}, "guest_to_neighbours_A": {"Si": [2.38, 2.47], "Ti": [2.55, 2.56, 2.62]}, "largest_move_of_the_host_A": 0.3, "guest_Bader_charge_e": -1.19, "change_in_work_function_eV": -0.01, "segregation_energy_eV": -0.65}, "change_in_work_of_separation_eV_per_guest": {"r²SCAN": -0.45, "PBEsol": -0.36, "RPBE": -0.45}, "at_this_coverage": {"r²SCAN": {"J_m2": -0.1, "percent_of_the_clean_work": -3.5}}, "agreement": "The methods agree on the sign. In r²SCAN, PBEsol and RPBE it lowers the work of this parting, which isn't the easiest. They span 0.09 eV, or 20% of the largest."}, "notes_on_the_results": {"doubts": ["So its faces are metastable, and the value of a guest that disturbs them is unsure by up to about 0.5 eV."]}}, "structure": {"about": "The lowest form at the boundary, relaxed in r²SCAN, in Å, from the guest outwards. The boundary is normal to z.", "cell": [[9.515, 0.0, 0.0], [3.6, 7.522, 0.0], [0.0, 0.0, 28.52]], "atoms": "P 0.00 0.00 0.00; Ti -1.15 0.80 -1.97; Si -1.13 0.76 2.02; Si 1.27 1.76 -1.28; Ti 0.02 -2.19 -1.24; Ti 2.34 -0.90 0.53; Ti 1.28 1.89 1.18; Ti -2.33 -0.93 0.57; Si 0.03 -2.21 1.39; Si 1.36 -0.44 -2.62; Si 1.23 -0.42 2.78; Si -1.18 3.09 0.21; Si -1.19 -1.39 -3.46; Ti -1.15 -1.49 3.54; Si 2.31 -3.34 -0.14; Si -3.50 1.74 -1.26; Ti -3.46 1.92 1.20; Si -2.45 -3.36 -0.14; Ti 3.59 0.80 -1.97; Si 3.61 0.77 1.99; Si -3.43 -0.43 -2.55; Ti 1.21 1.98 -3.70; Si 1.27 1.95 3.73; Ti -1.15 3.13 2.90; Si -1.15 3.14 -2.90; Si -3.55 -0.41 2.74; Si 2.36 -3.25 2.26; Si -2.41 -3.26 2.25; Si -2.22 -3.31 -2.40; Si -4.70 -0.04 0.04; Si 3.59 3.07 0.21; Si -1.14 0.88 -4.51; Si -1.18 0.86 4.52; Si 2.53 -3.32 -2.40; Si 3.57 -1.40 -3.46; Ti 1.18 -2.58 -4.32; Si 1.22 -2.65 4.37; Ti 3.62 -1.49 3.55; Si 1.17 -0.23 -5.22; Si -4.72 -2.20 1.37; Ti -4.75 -2.23 -1.27; Ti 1.22 -0.28 5.29; Si -3.49 1.95 3.73; Ti -3.55 1.98 -3.69; Ti 3.61 3.13 2.91; Si 3.62 3.15 -2.89; Si 3.58 0.86 4.50; Si 3.62 0.88 -4.51; Ti -3.58 -2.58 -4.31; Si -3.54 -2.65 4.36; Ti -1.18 -1.40 -6.03; Si -3.58 -0.23 -5.21; Si -1.14 -1.45 6.09; Ti -3.54 -0.29 5.29; Ti 0.04 2.62 5.87; Si -0.01 2.68 -5.85; Si -1.21 -3.76 5.08; Si -2.31 3.76 -5.08; Si -2.36 3.76 5.08; Si 2.45 3.76 -5.08; Ti 3.57 -1.40 -6.03; Ti -2.37 1.52 -6.63; Si -2.31 1.47 6.66; Ti 2.39 1.52 -6.64; Si 3.61 -1.45 6.09; Si 2.45 1.47 6.66; Si 1.22 -2.54 -6.85; Si 0.04 0.37 -7.40; Si 1.17 -2.55 6.86; Si -0.01 0.36 7.42; Si 4.74 2.68 -5.84; Ti 4.80 2.61 5.87; Si -3.54 -2.54 -6.84; Si -3.59 -2.55 6.86; Si -1.24 -3.65 -7.60; Si 2.35 -0.74 -8.17; Si -2.41 -0.74 -8.17; Ti -1.18 -3.70 7.63; Ti -2.36 -0.78 8.23; Ti 2.40 -0.78 8.23; Si 4.75 0.36 7.41; Ti 0.00 2.72 -8.39; Si 4.80 0.37 -7.40; Si 0.07 2.66 8.42; Ti -0.01 -1.90 -8.97; Si 0.04 -1.95 9.04; Si -2.35 1.58 -9.18; Si 2.37 1.58 9.18; Si -2.39 1.58 9.18; Si 2.41 1.58 -9.18; Si -0.02 0.47 -9.90; Ti 0.05 0.40 9.95; Ti 4.76 2.72 -8.39; Si 4.83 2.66 8.42; Ti -4.77 -1.90 -8.97; Si -6.00 -3.65 -7.60; Ti -5.94 -3.70 7.63; Si -4.72 -1.95 9.04; Si -2.37 -3.04 -9.75; Si 2.35 -3.05 9.76; Si 2.39 -3.04 -9.75; Si -2.41 -3.05 9.76; Si 4.74 0.47 -9.90; Ti 2.34 -0.69 -10.72; Ti -2.42 -0.69 -10.72; Ti 4.80 0.40 9.95; Si -2.34 -0.79 10.80; Si 2.42 -0.79 10.80; Si -1.22 3.39 -10.53; Ti -1.16 3.37 10.56; Si 3.54 3.39 -10.53; Si 1.20 2.20 11.35; Ti 1.19 2.20 -11.35; Si -0.02 -1.78 -11.51; Ti 3.60 3.37 10.56; Si -0.10 -1.75 11.71; Si -1.31 1.13 11.85; Si -3.56 2.20 11.35; Ti -3.57 2.20 -11.35; Si -1.16 1.07 -12.01; Si 3.45 1.13 11.85; Si 3.60 1.07 -12.01; Si -4.78 -1.78 -11.51; Si -4.86 -1.75 11.71; Si 2.33 -2.96 -12.26; Si -2.43 -2.96 -12.26; Ti -2.35 -2.99 12.29; Ti 2.40 -2.99 12.29; Si 1.16 0.02 -12.89; Ti 1.20 0.06 12.99; Si -3.60 0.02 -12.89; Ti -3.55 0.06 12.99; Si -1.16 3.58 12.99; Ti -1.26 3.43 -13.07; Ti -1.22 -1.24 -13.70; Si 3.59 3.58 12.99; Ti 3.49 3.43 -13.07; Ti 3.54 -1.24 -13.70; Si -1.11 1.18 14.12; Si 1.22 2.27 -14.04; Si 1.14 -2.14 -14.23; Si 3.65 1.18 14.12; Si -3.54 2.27 -14.04; Si -3.62 -2.14 -14.23"}, "run_times": ["relaxations with the learned potential PET-MAD, which propose the guest's sites, 3 runs (96 to 144 atoms): 114 to 294 s each on 16 vCPUs (AMD EPYC, Intel Xeon).", "r²SCAN relaxation, 19 runs (96 to 144 atoms): 57 to 483 s each on 8 vCPUs (AMD EPYC, Intel Xeon).", "r²SCAN single point, with a search for lower electronic states, in the DFT code, 2 runs (96 atoms): 237 to 284 s each on 8 vCPUs (AMD EPYC).", "PBEsol stresses of the perfect crystal, for its lattice, in the DFT code (6 atoms): 76 s on 16 vCPUs (AMD EPYC).", "PBEsol single point, with a search for lower electronic states, in the DFT code, 2 runs (96 atoms): 220 to 263 s each on 8 vCPUs (AMD EPYC).", "RPBE stresses of the perfect crystal, for its lattice, in the DFT code (6 atoms): 59 s on 16 vCPUs (AMD EPYC).", "RPBE single point, with a search for lower electronic states, in the DFT code, 2 runs (96 atoms): 164 to 276 s each on 8 vCPUs (Intel Xeon).", "r²SCAN single point, with a search for lower electronic states, in the DFT code (144 atoms): 31 s on one H200.", "r²SCAN single point, with a search for lower electronic states, in the DFT code, 7 runs (144 atoms): 296 to 1,021 s each on 16 vCPUs (AMD EPYC, AMD EPYC 9755, Intel Xeon).", "PBEsol single point, with a search for lower electronic states, in the DFT code (144 atoms): 164 s on 16 vCPUs (AMD EPYC).", "PBEsol single point, with a search for lower electronic states, in the DFT code (144 atoms): 20 s on one H200.", "RPBE single point, with a search for lower electronic states, in the DFT code (144 atoms): 168 s on 16 vCPUs (AMD EPYC).", "RPBE single point, with a search for lower electronic states, in the DFT code, 2 runs (144 atoms): 18 to 22 s each on one H200.", "r²SCAN single point, with a search for lower electronic states, in the DFT code, 3 runs (144 atoms): 50 to 71 s each on one H100.", "PBEsol single point, with a search for lower electronic states, in the DFT code, 3 runs (144 atoms): 23 to 24 s each on one H100.", "RPBE single point, with a search for lower electronic states, in the DFT code, 2 runs (144 atoms): 26 to 32 s each on one H100."]}